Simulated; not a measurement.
{"formula": "Mn3B7O13F", "space_group": "R3c", "property": "band gap and magnetic moments under pressure", "method": {"name": "r²SCAN+U (U = 1.7 eV on Mn), from cells of slightly less and more volume with the shape and atoms relaxed, at 0 K", "program": "dft", "known_error": "In our tests of r²SCAN on nine mostly stiff crystals without moments, the gap's dE/d ln V was on average 1.0 eV from the measured one and its dE/dP 7 meV per GPa, though a soft crystal's error per GPa can be many times that, and those tests say nothing of a magnet's slopes."}, "notes": ["The remaining notes are on the crystal's structure and ground state.", "In our tests on oxides of divalent Mn or Ni, the gap in r²SCAN with a U was mostly too narrow, by up to 1.8 eV.", "r²SCAN+U can choose the wrong magnetic order, or give one to a crystal that really has none."], "caution": "Some of these results are doubtful; see the notes after them.", "values": {"gap_slope_with_pressure_meV_per_GPa": -8.7, "gap_slope_with_log_volume_eV": 1.19, "least_direct_gap_slope_with_log_volume_eV": 0.95, "log_moment_slope_with_log_volume": 0.03, "hydrostatic_bulk_modulus_GPa": 137}, "structure": {"cell": {"a": 8.627, "c": 21.393}, "sites": [["Mn", "18b", 0.0559, 0.527, 0], ["B", "6a", 0, 0, 0.112], ["B", "18b", 0.0057, 0.4995, 0.2595], ["B", "18b", 0.0996, 0.2028, 0.4809], ["O", "6a", 0, 0, 0.4966], ["O", "18b", 0.0008, 0.1588, 0.6145], ["O", "18b", 0.0242, 0.2274, 0.9239], ["O", "18b", 0.0265, 0.4462, 0.6977], ["O", "18b", 0.0729, 0.3771, 0.1379], ["F", "6a", 0, 0, 0.3026]], "relaxed_in": "r²SCAN+U (U = 1.7 eV on Mn)", "starting_structure": "a guess, made by putting other elements into another crystal's structure, and relaxing or resizing it with learned potentials"}, "ground_state": {"method": "r²SCAN+U", "program": "dft", "energy_above_hull_meV_per_atom": 0, "band_gap_eV": 4.15, "magnetic_order": "antiferromagnetic", "kind_of_order_is_decided_in_this_method": false}, "notes_on_the_results": {"notes": ["With 2% less and more volume (steps of 0.02 in ln V), and the shape and atoms relaxed, in the same magnetic order, the pressure changes by +2.80 and −2.67 GPa, which is a bulk modulus of 137 GPa. Each 1% of volume changes a by 0.26% and c by 0.48%.", "The r²SCAN+U gap changes by −22 meV when squeezed and by +26 meV when stretched, so dE/d ln V is 1.19 eV and dE/dP is −8.7 meV per GPa.", "The least direct gap changes by −17 meV when squeezed and by +21 meV when stretched, so its dE/d ln V is 0.95 eV and its dE/dP is −7.0 meV per GPa.", "The integral of the spin density's size, which is 0.62 μB per atom, changes by −0.05% when squeezed and by +0.05% when stretched, so d ln m/d ln V is 0.03.", "A slope of under 1 eV in the volume is within the method's error, so even its sign is unsure.", "The remaining notes are on the crystal's structure and ground state.", "The magnetic order is undecided, since the lowest states are too close to rank with confidence.", "The gap depends on the order: in r²SCAN+U and on the same k-points, another state, with a net moment of 5.0 μB per formula unit, has a gap that is 0.14 eV narrower."]}, "run_times": {"this_property": ["r²SCAN+U relaxation in a fixed cell, 7 runs (48 atoms, 108 k-points, spin-polarised): from 4.0 min (3 steps) to 6.7 min (5 steps) on 16 vCPUs (AMD EPYC), summing to 38 min.", "r²SCAN+U single point with band energies, 3 runs (48 atoms, 108 k-points, bands at 48 k-points, spin-polarised): 2.1 to 2.4 min each on 16 vCPUs (AMD EPYC), summing to 7.0 min.", "Together these used 12 vCPU-hours."]}}